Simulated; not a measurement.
{"property": "binding energies and charge levels of a defect pair", "host": "wurtzite ZnO", "formula": "ZnO", "space_group": "P6_3mc", "defect": "Cl on a site of O next to Cl on a site of O", "symbol": "Cl_O–Cl_O", "method": "The defects' values and the gaps are calculated by DFT, and not measured. The main ones are the hybrid HSE06's, with PBE0's and r²SCAN's beside them where those were obtained. The program is the DFT code, a plane-wave PAW code, at 420 eV, with one mean-value k-point in each supercell. In every functional the cell is held at r²SCAN's lattice, and the host's sites and the distances between them are r²SCAN's. At each charge r²SCAN relaxed many starts in the small cell (sites, bonds made or broken, spins and random moves), and the best of those in the main cell. HSE06 then relaxed the best few at the charges that might be stable, with further starts where a carrier might settle on one atom. PBE0, whose gap is wider, relaxed HSE06's lowest states again. Charged cells have Kumagai and Oba's correction (Phys. Rev. B 89, 195205), by our own code, with the static permittivity. Band edges are the perfect crystal's in the same functional, a hybrid's from a coarse mesh plus r²SCAN's change to a fine one, and they aren't shifted to the measured gap. As a check of the size, r²SCAN's lowest structures were relaxed again in the large cell. There is no spin–orbit coupling, dispersion term or vibrational energy. Each run's spin is collinear and fixed. Open shells with no net spin were tried only on dangling bonds in a covalent crystal, or where some moments had turned over by themselves. Holes on separate anions were mostly tried only with parallel spins, so their net spin is undecided.", "known_error": "Against 60 measured levels of pairs, most of them in Si and none a deep one in an oxide, this method's HSE06 missed by 0.09 eV on average and by at most 0.42, so close levels or spins may be in the wrong order, and 14 of the 60 came out metastable or at or beyond a band's edge. Against 18 measured binding energies HSE06 missed by 0.21 eV on average and by at most 0.74, nearly always binding too strongly. Other functionals' values weren't checked against measurements. Levels in wide-gap oxides and nitrides are probably less sure, since they move with the share of exact exchange. The large cell moved about 95% of r²SCAN's levels and bindings by 0.09 eV or less, though it tends to move a layered host's further. Searching 61 defects again, with three times the random moves, found a lower state in HSE06 for 5 of them, by 0.2 to 0.5 eV, and at 7 of 183 stable charges.", "definitions": "The two parts are nearest neighbours of their kinds of site, and an interstitial lies beside its partner or on an atom beside it. A binding energy is the separate parts' energy less the pair's, so it's positive where they attract. At a fixed charge the parts share it in the cheapest way that their counted states allow, which may leave a hole (h⁺) or an electron (e⁻) to the crystal. At a given Fermi level each has its own stable charge, and electrons come and go at that level. A neutral defect is the lowest of its neutral state and its charged ones with their carriers given to the crystal, at the band's edge or self-trapped. Each charge has the lowest sites, shape and spin that were found for it, so a level may join states on unlike sites. Levels are thermodynamic. Stable charges, structures and unlabelled values are HSE06's. A level at or just beyond an edge is of a localised state, and may lie inside the real gap, above all where HSE06's is too narrow. Another functional's values are for the same charges, from its own valence band, and may lie outside its own gap. They're left out where no such state was obtained in it, or its lowest isn't counted. A state isn't counted if a carrier has over 30% of its weight spread on the far half of the atoms, so shallow, hydrogen-like levels are missing, and such a donor or acceptor shows as charged across the gap. Nor is one in which the host breaks down at an extreme charge, by joining its anions with more holes than the parts bring or by further atoms leaving their sites, though most that have a milder charge's shape do count, as do most pairs with v_O at +2. Such states weren't searched in full. A state's energy is its cell's less the perfect cell's, with its electrons exchanged at the valence band's top and no reservoir for its atoms. Its nearest atoms are in Å from its middle. An atom's moment is the spin in its share of the cell, which can be a neighbour's dangling bond's. A small v is a vacancy.", "notes_with_values_in_HSE06_unless_they_name_another_method": [], "band_gap_eV": {"HSE06": 2.53, "PBE0": 3.21, "r2SCAN": 1.24}, "binding_energies": {"at_fixed_charge": [{"reaction": "Cl_O(+1) + Cl_O(+1) → Cl_O–Cl_O(+2)", "binding_eV": {"HSE06": -0.49, "PBE0": -0.49, "r2SCAN": -0.47, "r2SCAN_in_the_large_cell": -0.46}}], "by_fermi_level_in_HSE06": [{"fermi_level": "the valence band's top", "reaction": "Cl_O(+1) + Cl_O(+1) → Cl_O–Cl_O(+2)", "binding_eV": {"HSE06": -0.49}}, {"fermi_level": "mid-gap", "reaction": "Cl_O(+1) + Cl_O(+1) → Cl_O–Cl_O(+2)", "binding_eV": {"HSE06": -0.49}}, {"fermi_level": "the conduction band's bottom", "reaction": "Cl_O(+1) + Cl_O(+1) → Cl_O–Cl_O(+2)", "binding_eV": {"HSE06": -0.49}}], "between_neutral_defects_in_HSE06": {"binding_eV": {"HSE06": -0.49}, "with_their_carriers_in_the_crystal": ["Cl_O–Cl_O(+2)", "Cl_O(+1)"]}, "further_apart_in_r2SCAN": {"charge": 2, "about": "Some pairings beyond nearest neighbours, on the nearest pair's kinds of site, each relaxed once at its spin, with no search. A negative energy means that it's bound more strongly.", "pairings": [{"sites_apart_Å": 4.56, "energy_above_the_nearest_pair_eV": {"r2SCAN": -0.18}}, {"sites_apart_Å": 4.56, "energy_above_the_nearest_pair_eV": {"r2SCAN": -0.16}}, {"sites_apart_Å": 4.56, "energy_above_the_nearest_pair_eV": {"r2SCAN": -0.15}}]}}, "stable_charges_in_HSE06": [2], "charge_transition_levels": [], "parts_alone": {"Cl_O": {"stable_charges_in_HSE06": [1], "charge_transition_levels": []}}, "states": [{"method": "HSE06", "charge": 2, "stable_for_fermi_levels_eV": [0.0, 2.53], "net_spin_μB": 0, "structure": "One Cl lies on a 4-fold site of O, with 4 Zn at 2.38 to 2.39 Å. One Cl lies on a 4-fold site of O, with 4 Zn at 2.34 to 2.43 Å. Those two atoms are 3.26 Å apart.", "energy_eV": {"HSE06": -1031.205}, "of_which_Kumagai_Oba_correction_eV": 0.984, "nearest_atoms": ["Cl 0.00 -0.96 1.31", "Cl 0.00 0.96 -1.31", "Zn 0.00 -1.36 -1.03", "Zn 1.96 2.05 -0.50", "Zn -1.96 2.05 -0.50", "Zn -1.94 -2.10 2.10", "Zn 1.94 -2.10 2.10", "Zn 0.00 1.30 2.09", "Zn 0.00 0.90 -3.74"]}], "search": {"charges_tried": [0, 1, 2, 3, 4], "r2SCAN_relaxations_in_the_small_cell": 223, "r2SCAN_relaxations_in_the_main_cell": 6, "HSE06_relaxations": 1}, "host_crystal": {"lattice": "relaxed in r²SCAN", "primitive_cell_Å": ["3.2351 0.0000 0.0000", "-1.6176 2.8017 0.0000", "0.0000 0.0000 5.2112"], "atoms_Å": ["Zn 0.0000 1.8678 5.2096", "Zn 1.6176 0.9339 2.6040", "O 0.0000 1.8678 1.9767", "O 1.6176 0.9339 4.5823"], "static_permittivity_in_r2SCAN_xx_yy_zz": [8.8, 8.8, 9.7], "supercells": {"small": {"atoms": 72, "nearest_image_Å": 10}, "main": {"atoms": 140, "nearest_image_Å": 12.4, "matrix": [[2, 4, -1], [1, -3, -1], [-4, -3, -1]], "k_point": [0.23, -0.23, 0.25]}, "large": {"atoms": 280, "nearest_image_Å": 16}}}, "run_times": ["search of many r²SCAN relaxations, four at a time, in the small cell, 7 runs (72 atoms): 287 to 939 s each on 16 vCPUs (AMD EPYC).", "r²SCAN relaxation, in the main cell, 11 runs: 40 to 106 s each on 8 vCPUs (AMD EPYC, Intel Xeon).", "HSE06 band edges, in the primitive cell (4 atoms): 8 s on 32 vCPUs (AMD EPYC).", "r²SCAN band edges, in the primitive cell, 2 runs (4 atoms): 5 to 10 s each on 32 vCPUs (AMD EPYC).", "HSE06 relaxation, in the main cell, 2 runs: 5 to 6 s each on one H100.", "r²SCAN relaxation, in the large cell: 57 s on 32 vCPUs (AMD EPYC).", "r²SCAN relaxation, in the large cell: 5 s on one H100.", "PBE0 relaxation, in the main cell, 2 runs: 5 to 6 s each on one H100.", "PBE0 band edges, in the primitive cell (4 atoms): 7 s on 32 vCPUs (AMD EPYC)."]}